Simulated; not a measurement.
{"material": "amorphous Ni₅₀B₃₀Ta₂₀", "nominal_atomic_percent": {"B": 30.0, "Ni": 50.0, "Ta": 20.0}, "how_its_cells_were_made": "The learned potential PET-MAD-S 1.6 cooled 6 melts of about 100 atoms (starting temperature 3900 to 4200 K) at 110 to 120 K/ps, with its pressure corrected to DFT's, to 45% of their starting temperature, and then to 300 K in a few ps. VASP, in r²SCAN at one k-point, without spin, then relaxed each glass's atoms and volume at 0 K. So fast a quench leaves more disorder than a real glass has, and the composition may really crystallise or unmix.", "cell": "Number 5 of 6. One cell's values scatter about the glass's.", "atoms_in_the_cell": {"B": 30, "Ni": 50, "Ta": 20}, "structure": {"method": "A learned potential's quench, relaxed in r²SCAN by VASP.", "cubic_cell_side_angstrom": 10.17, "positions_angstrom": {"B": [[7.05, 2.98, 0.02], [1.68, 0.92, 9.21], [1.25, 0.72, 5.76], [5.8, 6.63, 1.32], [4.56, 0.68, 7.34], [3.42, 4.37, 4.75], [8.99, 5.41, 6.86], [8.61, 9.76, 4.99], [3.49, 6.36, 7.68], [9.97, 0.7, 4.81], [9.8, 3.69, 7.44], [3.66, 0.48, 3.67], [1.17, 8.32, 1.0], [8.58, 9.02, 6.62], [1.41, 2.79, 3.3], [10.1, 1.13, 9.3], [2.64, 9.9, 5.04], [3.02, 8.35, 6.11], [7.64, 7.26, 8.88], [3.04, 3.64, 0.44], [0.16, 5.52, 0.22], [5.02, 3.54, 4.52], [7.51, 1.74, 7.25], [7.13, 1.23, 2.7], [1.29, 6.81, 3.97], [2.38, 7.72, 2.13], [6.59, 1.68, 1.09], [4.36, 9.7, 0.37], [8.45, 4.5, 3.57], [5.38, 7.96, 4.27]], "Ni": [[2.34, 9.28, 9.89], [1.46, 4.53, 4.26], [5.1, 0.65, 1.86], [3.3, 8.23, 3.96], [2.58, 0.01, 7.09], [2.69, 5.94, 2.81], [0.43, 5.65, 8.29], [1.08, 1.76, 1.54], [0.57, 9.58, 8.28], [0.43, 6.26, 5.91], [3.18, 1.32, 0.39], [4.1, 7.77, 1.05], [2.9, 9.71, 2.03], [7.71, 3.67, 6.92], [4.29, 5.18, 1.15], [5.01, 2.96, 0.46], [3.63, 4.63, 8.93], [9.37, 4.32, 5.32], [6.19, 8.13, 2.49], [0.54, 2.5, 5.22], [9.04, 4.69, 1.51], [9.51, 6.2, 3.82], [1.6, 0.81, 3.67], [0.51, 6.66, 1.83], [7.55, 9.91, 1.33], [6.15, 8.55, 10.07], [10.11, 9.81, 0.72], [1.11, 1.97, 7.5], [9.1, 7.36, 7.48], [5.43, 1.56, 4.08], [0.04, 7.62, 9.66], [1.43, 4.23, 1.65], [6.9, 4.66, 4.91], [8.7, 8.33, 3.07], [0.87, 8.72, 3.03], [6.99, 5.93, 7.09], [9.37, 0.76, 6.78], [7.31, 5.98, 2.83], [6.04, 3.78, 8.63], [9.25, 0.45, 3.03], [6.62, 8.28, 7.56], [5.7, 2.15, 6.5], [6.91, 9.85, 3.94], [2.83, 6.31, 5.43], [7.1, 0.11, 6.38], [6.68, 4.93, 0.69], [9.66, 3.0, 3.1], [1.83, 7.53, 7.57], [4.93, 7.16, 6.18], [8.61, 2.35, 8.69]], "Ta": [[0.56, 8.7, 5.55], [8.38, 4.95, 9.12], [0.89, 3.36, 9.58], [7.49, 7.48, 5.1], [6.54, 3.45, 2.6], [6.0, 0.93, 9.16], [1.93, 4.36, 6.85], [8.83, 1.94, 0.99], [5.45, 6.31, 9.13], [8.35, 9.62, 8.97], [3.58, 2.98, 2.69], [4.83, 4.62, 6.58], [3.22, 2.13, 5.5], [4.89, 9.69, 5.55], [7.96, 2.12, 4.82], [2.34, 6.38, 10.04], [8.21, 7.27, 0.9], [3.55, 2.31, 8.41], [4.14, 8.67, 8.32], [4.94, 5.81, 3.65]]}}, "density": {"method": "The volume that VASP's r²SCAN gave after the learned potential's quench.", "known_error": "Against 31 measured amorphous metals it was 3% high on average, and its root-mean-square error in a change was 9%.", "g_per_cm3": 10.9}, "resistivity": {"method": "Calculated by the Kubo–Greenwood formula, in r²SCAN without spin, by our plane-wave PAW DFT code, at 500 eV on a shifted 3×3×3 mesh. The formula's delta function is broadened to a half-width of 0.1 eV at 1/e of its height. The conductivity is averaged over the axes. The structure is VASP's relaxed one, with no thermal motion, so the temperature enters only by the Fermi function. Spin–orbit coupling, localisation beyond the cell, and a real sample's impurities, voids and surfaces are left out.", "known_error": "It narrowly missed our bar on 93 measured amorphous metals with under 40% of Mn, Fe and Co. It was about 10% low on average, and the root-mean-square error of the logarithm was 26% (32% among films), against 53% for one constant. By a split made afterwards, the 71 that are based on transition metals give 21% against 28%, with 83% of clearly different pairs in the right order, where our bar is 85%. All ten that measure over 300 µΩ cm came out at 0.4 to 0.7 of that. Only one of the 93 held nitrogen, and none was a boride or phosphide of an early transition metal.", "cautions": ["Some of these results are doubtful; see the notes after them."], "at_300_k_microohm_cm": 199.0, "at_other_broadenings_microohm_cm": {"0.05 eV": 190.0, "0.2 eV": 187.0, "0.4 eV": 178.0}, "notes_on_the_results": {"cautions": ["In this cell, the program found no broadening at which the conductivity is level at 300 K.", "Among the checked alloys that were calculated at 100 to 200 µΩ cm, one constant did as well as this method (22%), so a small difference from another such alloy may not be real."]}}, "density_of_states": {"method": "Our sums over the same levels, in r²SCAN without spin, by our plane-wave PAW DFT code, each broadened by exp(−x²/s²) with s = 0.15 eV, and counting both spins.", "known_error": "It wasn't checked against measurements. A measured Sommerfeld coefficient is larger than the bare one, by the electrons' coupling to vibrations and spins.", "at_the_fermi_level_per_ev_and_atom": 0.55}, "run_times": ["r²SCAN ground state and Kubo–Greenwood sums in our DFT code (100 atoms): 157 s on 16 vCPUs (AMD EPYC)."]}